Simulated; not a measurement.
{"formula": "Rb2VF6", "space_group": "Immm", "property": "magnetic ordering temperature, exchange couplings and magnons", "method": {"name": "r²SCAN+U (U = 1 eV on V) fit to collinear orders' energies, with a classical Monte Carlo", "program": "The DFT code and UppASD 6.0.2", "known_error": "On oxides and fluorides with a U it was mostly too low, and came within a quarter of the measured ordering temperature for 7 of 9 in our first test but only 1 of 11 in a second, where it gave 0.1 to 2 times the measured one, and it was far too high for a ferromagnetic iodide."}, "notes": ["These values belong to the calculated collinear order, which may well not be the real one, and another order would have others.", "The couplings are from the energies of collinear orders, with the relaxed crystal held. 16 runs were made, in cells of up to 36 atoms. The k-meshes have 16 to 36 points.", "The Curie–Weiss temperature is much rougher than an ordering temperature, and can have the wrong sign where couplings compete.", "A coupling's neighbours are the number of such pairs that an atom of its first site has, on average.", "With the same couplings, quantum spins S would have mean-field and Curie–Weiss temperatures (S + 1)/S times as large as these classical ones.", "With a U the couplings and magnons may still be too strong. Classical spins order too low, which can hide that in the temperature.", "The remaining notes are on the crystal's structure and ground state.", "In our tests on five chlorides and bromides, the gap in r²SCAN with a U was up to 1.5 eV too narrow. We have tested no fluoride, whose gap may be several eV too narrow.", "r²SCAN+U can choose the wrong magnetic order, or give one to a crystal that really has none.", "A U can give moments to a compound with one d electron that really has none, as it does the metal SrVO₃, and VO₂, whose ions really pair.", "With a U, an order of the d orbitals can distort a crystal far more than it really does."], "caution": "The crystal's structure or ground state is in some doubt; see the notes after the results.", "values": {"curie_temperature_K": 0.24, "mean_field_temperature_K": 0.32, "curie_weiss_temperature_K": 0.32, "model_keeps_the_order": true, "magnon_bandwidth_meV": 0.38, "spin_wave_stiffness_meV_Å2": 0.85, "exchange_stiffness_pJ_per_m": 0.0, "mean_spins_with_what_they_induce_μB": {"V": 1.0}, "chief_couplings": [{"pair": "V–V", "distance_Å": 5.94, "neighbours": 2, "J_meV": -0.01}, {"pair": "V–V", "distance_Å": 6.0, "neighbours": 2, "J_meV": 0.0}, {"pair": "V–V", "distance_Å": 6.06, "neighbours": 8, "J_meV": 0.01}, {"pair": "V–V", "distance_Å": 8.45, "neighbours": 4, "J_meV": 0.0}]}, "structure": {"cell": {"a": 5.942, "b": 6.001, "c": 8.694}, "sites": [["Rb", "4i", 0, 0, 0.2503], ["V", "2b", 0, 0.5, 0.5], ["F", "4j", 0.5, 0, 0.2148], ["F", "8n", 0.2845, 0.2196, 0]], "relaxed_in": "r²SCAN+U (U = 1 eV on V)", "starting_structure": "a calculated one from the Materials Project"}, "ground_state": {"method": "r²SCAN+U", "program": "dft", "energy_above_hull_meV_per_atom": 12, "magnetic_order": "ferromagnetic", "kind_of_order_is_decided_in_this_method": false}, "notes_on_the_results": {"notes": ["They are fitted to E = −Σ J e·e over pairs of unit vectors, so a positive J favours parallel spins. There are 5 couplings, out to 8.7 Å, which take in those of longer bonds. Of the couplings, 1 is too small to tell from none, and taken as none. The fit misses the energies by 0.00 meV per spin, where those energies span 0.10 meV per spin.", "All of one atom's couplings add up to: V +0.08 meV.", "In the model this order is stable against every small turn, so no spiral, canting or other order lies lower.", "The magnons are from linear spin-wave theory without anisotropy. Their stiffness is the geometric mean of three principal values that run from 0.42 to 1.8 meV Å².", "The remaining notes are on the crystal's structure and ground state.", "The crystal's structure is within 0.1 Å of space group I4/mmm.", "The crystal's relaxation began in space group Fm-3m with 9 atoms in the primitive cell, and didn't keep that symmetry.", "The crystal lies 12 meV per atom above another structure of this formula, one built by analogy with a form of Rb₂NbF₆, in space group C2/m.", "The magnetic order is undecided, since the lowest states are too close to rank with confidence.", "The gap depends on the order: in r²SCAN+U and on the same k-points, another state, with opposed spins and no net moment, has a gap that is 0.09 eV wider."]}, "run_times": {"this_property": ["r²SCAN+U single point, 14 runs (spin-polarised): from 21 s (18 atoms, 36 k-points) to 89 s (36 atoms, 16 k-points) on 4 vCPUs (Intel Xeon), summing to 11 min.", "r²SCAN+U single point, 2 runs (36 atoms, 18 k-points, spin-polarised): 21 s each on 16 vCPUs (Intel Xeon).", "UppASD, classical Heisenberg Monte Carlo temperature scan with the model's ground state and spin waves (1 spin and 8 couplings per cell, supercells of some thousands of spins): 22 s on 16 vCPUs (AMD EPYC).", "Together these used 62 vCPU-minutes."]}}